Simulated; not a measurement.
{"formula": "ZnGeP2", "space_group": "P-4m2", "property": "second-order optical susceptibility", "method": {"name": "r²SCAN perturbation theory to third order, for the electrons at low frequency with the ions held", "program": "The DFT code, with our own scripts for the figures over directions", "known_error": "The error of these figures isn't known, since our tests against measurement counted no such run."}, "notes": ["The response has local fields but no excitons, and keeps r²SCAN's own gap, which is about 0.6 eV on its k-mesh, though a mesh can miss the band edges.", "A direction in square brackets is a lattice vector's."], "caution": "Some of these results are doubtful; see the notes after them.", "values": {"powder_d_pm_per_V": null, "largest_d_with_pump_and_harmonic_polarised_alike_pm_per_V": null}, "structure": {"cell": {"a": 3.806, "c": 5.483}, "sites": [["Zn", "1a", 0, 0, 0], ["Ge", "1c", 0.5, 0.5, 0.5], ["P", "2g", 0, 0.5, 0.247]], "relaxed_in": "r²SCAN", "starting_structure": "a calculated one from the Materials Project"}, "ground_state": {"method": "r²SCAN", "program": "dft", "energy_above_hull_meV_per_atom": 28, "magnetic_order": "none"}, "notes_on_the_results": {"notes": ["This run failed a check, so its figures are only in these notes, as calculated, and aren't given as values. In r²SCAN the least direct gap is only 0.63 eV, under our limit of 0.7 eV, below which a response of third order depends strongly on the gap, and may not be converged.", "d = χ⁽²⁾/2 in pm/V, with x, y and z along a, b and c: d₃₁ = −102, and symmetry gives the rest.", "Kurtz and Perry's root mean square over orientations, as for a powder, is 86.2 pm/V. With the pump and its harmonic polarised alike, d reaches 118 pm/V, along [201].", "The electrons' refractive index at low frequency is 3.313 for light polarised across c and 3.354 along it. Miller's ratio, the powder's d over the cube of the mean susceptibility of 10.1, is 0.084 pm/V. The run bounds its own numerical error at 0.27 pm/V in an entry of d.", "The remaining notes are on the crystal's structure and ground state.", "The crystal lies 28 meV per atom above another structure of this formula, a measured one (COD 2310649) in space group I-42d.", "In r²SCAN, a gap as narrow as this crystal's is often half the real one, or less."]}, "run_times": {"this_property": ["r²SCAN DFPT Raman tensors and χ⁽²⁾ with their ground state (4 atoms, 180 k-points, 3,240-point k-mesh for the density and further k-points of its own for the field's response): 2.9 min on 16 vCPUs (AMD EPYC)."]}}